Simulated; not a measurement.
{"formula": "Na2PtH8", "space_group": "C2/m", "property": "spin–orbit splittings at the band edges", "method": {"name": "r²SCAN with spin–orbit coupling", "program": "dft", "known_error": "In our tests on 11 semiconductors with no atom heavier than tellurium, r²SCAN's split-off energies were typically 5% under the measured ones (in Carrier and Wei, arXiv:cond-mat/0403409), while its gaps are usually too narrow, and its spin splittings have had only one test against measurement (Sakano et al., arXiv:1205.3005)."}, "notes": ["The bands, and so the gap, were made self-consistent with spin–orbit coupling, with no atom moved.", "The crystal has an inversion, which with time reversal keeps every level twofold, so no band's spins are split.", "Coordinates of k are in the reciprocal axes of the conventional cell.", "The remaining notes are on the crystal's structure and ground state.", "The gap in r²SCAN is typically 20 to 30% too narrow, by our tests.", "With spin–orbit coupling a gap in r²SCAN is usually too narrow, so it needn't be nearer the real one than the gap without."], "structure": {"cell": {"a": 9.316, "b": 5.182, "c": 5.551, "beta": 125.01}, "sites": [["Na", "4i", 0.2465, 0, 0.7443], ["Pt", "2a", 0, 0, 0], ["H", "4i", 0.2068, 0, 0.2736], ["H", "4i", 0.4898, 0, 0.4246], ["H", "8j", 0.0383, 0.2222, 0.8357]], "relaxed_in": "r²SCAN", "starting_structure": "a calculated one from the Alexandria database"}, "values": {"r²SCAN_gap_without_the_coupling_eV": 4.85, "r²SCAN_gap_with_the_coupling_eV": 4.66, "valence_top_at": "zone-boundary point k = (0, 0, 0.5)", "conduction_bottom_at": "near k = (0.05, 0.45, 0)", "valence_spin_splitting_meV": 0, "valence_spin_splitting_coefficient_α_eV_Å": 0, "conduction_spin_splitting_meV": 0, "conduction_spin_splitting_coefficient_α_eV_Å": 0}, "ground_state": {"method": "r²SCAN", "program": "dft", "energy_above_hull_meV_per_atom": 51, "magnetic_order": "none"}, "notes_on_the_results": {"notes": ["Without the coupling, neither edge is a threefold level that lies clear of the other bands, so no split-off energy is given."]}, "run_times": {"this_property": ["r²SCAN+SOC single point with band energies (11 atoms, 100 k-points, with a search for the band edges over many further k-points): 10 s on 16 vCPUs (Intel Xeon)."]}}